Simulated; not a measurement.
{"formula": "Bi2Te3", "space_group": "R-3m", "property": "relaxed structure and ground state", "method": {"name": "PBE", "program": "VASP 6.6.1", "in_general": "The crystal is relaxed with density functional theory in VASP, a plane-wave PAW code, using PBE, a GGA functional, with spin. DFT starts from a learned potential's guess (PET-MAD or PET-OMat) where that lies near the starting structure, and from the starting structure too where the guess goes far. A few collinear magnetic orders are tried wherever a moment survives, and the relaxation keeps the starting symmetry unless such an order lowers it. All this is at 0 K, for perfectly ordered crystals, without zero-point energy, spin–orbit coupling, a Hubbard U or long-range dispersion forces. VASP gives the energies, forces and stresses, and our own optimiser moves the atoms and the cell, with the stress corrected for the finite cutoff.", "caveats": ["Spin–orbit coupling, which is left out, may narrow or close this gap. In our tests on 266 insulators with bismuth, pooled over methods from PBE and r²SCAN to hybrids and G₀W₀, it took 0.45 eV off the gap in the median, and up to 1.7."]}, "values": {"volume_Å3_per_atom": 37.74, "density_g_per_cm3": 7.05, "formation_energy_eV_per_atom": -0.232, "band_gap_eV": 0.68, "least_direct_gap_eV": 0.73, "magnetic_order": "none"}, "structure": {"cell": {"a": 4.441, "c": 33.145}, "sites": [["Bi", "6c", 0, 0, 0.3955], ["Te", "3a", 0, 0, 0], ["Te", "6c", 0, 0, 0.2194]], "relaxed_in": "PBE", "starting_structure": "a measured one from the Crystallography Open Database", "before_relaxation": {"space_group": "R-3m", "cell": {"a": 4.395, "c": 30.44}, "sites": [["Bi", "6c", 0, 0, 0.4005], ["Te", "3a", 0, 0, 0], ["Te", "6c", 0, 0, 0.2097]]}}, "measured": ["Measured at an unlisted temperature: a = 4.395 Å and c = 30.440 Å (Feutelais et al., Materials Research Bulletin, 1993; COD 9012064). The relaxed volume is 11.2% larger. In the measured cell, the relaxed fractional coordinates put every atom within 0.30 Å of its measured place."], "notes_on_the_results": {"notes": ["Relaxed Bi₂Te₃: space group R-3m, 5 atoms in the primitive cell, 37.74 Å³ per atom, 7.05 g/cm³", "Neighbours: Bi has 6 Te (3 at 3.09 and 3 at 3.29 Å) [BiTe₆ octahedron, angles 85 to 92°]. Te1 has 6 Bi at 3.29 Å. Te2 has 3 Bi at 3.09 Å.", "The strongest bonds, judged by their lengths, form layers, and the shortest contact between those is Te–Te at 4.34 Å.", "DFT ends in this structure both from the starting structure and from a learned potential's guess.", "Formation energy: −0.232 eV per atom, from rhombohedral Bi (space group R-3m) and trigonal Te (space group P3_121).", "Magnetism: no moments survive from a start with parallel spins.", "Band gap (PBE): 0.68 eV, indirect, from a point near k = (0, 0.13, 1.25) to Γ. The least direct gap is 0.73 eV, at Γ. Spin–orbit coupling, which is left out, may narrow or close this gap. In our tests on 266 insulators with bismuth, pooled over methods from PBE and r²SCAN to hybrids and G₀W₀, it took 0.45 eV off the gap in the median, and up to 1.7. Here k is in the reciprocal axes of the conventional cell."]}, "run_times": {"this_calculation": ["VASP, PBE single point, 2 runs (5 atoms, spin-polarised, light settings): 14 s (49 k-points) and 27 s (32 k-points) on 16 vCPUs (AMD EPYC).", "The learned potential PET-OMat, finite-difference Hessian to precondition DFT's relaxation, 15 runs (5 atoms): 7 to 15 s each on 4 vCPUs, summing to 2.3 min.", "VASP, PBE relaxation, 15 runs (5 atoms): from 40 s (32 k-points, 3 steps) to 5.2 min (100 k-points, 11 steps) on 16 vCPUs, summing to 40 min.", "VASP, PBE single point with band energies (5 atoms, 121 k-points, bands at 150 k-points): 81 s on 16 vCPUs (Intel Xeon).", "Together these used 11 vCPU-hours."]}}